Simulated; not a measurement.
{"formula": "Ca5MgSe6", "space_group": "C2/m", "property": "Seebeck coefficient against doping and temperature", "of": {"carriers": "holes"}, "method": {"name": "Boltzmann equation at a constant relaxation time, on HSE06's bands with spin–orbit coupling, as our own script fitted them to its levels and r²SCAN's", "program": "The DFT code and BoltzTraP2 26.3.1", "known_error": "In our only tests with gaps over 1 eV in r²SCAN, on three oxides and TiCoSb, whose gaps reach 2.2 eV, it fell short of all 14 measured coefficients, typically by a third."}, "notes": ["BoltzTraP2 interpolated the bands from 424 k-points that symmetry leaves distinct, and misses further points near the edges by about 1 meV.", "Each mass is that of one parabolic band with as many holes and the same conductivity or Seebeck coefficient.", "The values without an axis are for grains of all orientations side by side. In so low a symmetry the axes are the conductivity's principal ones, which are found anew at each doping and temperature.", "While one sign of carrier conducts, the coefficient depends on how the relaxation time changes with energy, and not on its length. The second set of values has scattering in proportion to the density of states, which in doped crystals missed measurements by more, nearly always falling short, and sometimes had the wrong sign.", "The highest power factor is sought among the dopings of 10¹⁷ to 10²¹ per cm³ that give the coefficient the carriers' own sign, and leave the Fermi level within 0.5 eV of the gap.", "Doping only moves the Fermi level in the static crystal's bands, which is crude at 10²¹ per cm³. Phonon drag and polarons are left out, and whether the crystal can be so doped or so heated isn't calculated.", "The remaining notes are on the crystal's structure and ground state.", "The gap in r²SCAN+rVV10 is typically 20 to 30% too narrow, by our tests."], "values": {"net_doping_per_cm3": [1e+18, 1e+19, 1e+20, 1e+21], "seebeck_coefficient_microvolt_per_K": {"300 K": [487, 291, 118, 33], "600 K": [577, 380, 192, 67], "900 K": [635, 437, 246, 98]}, "seebeck_coefficient_with_scattering_by_density_of_states_microvolt_per_K": {"300 K": [432, 240, 80, 8], "600 K": [521, 324, 140, 20], "900 K": [572, 375, 183, 37]}, "seebeck_coefficient_by_axis_microvolt_per_K": {"best conducting": {"300 K": [485, 291, 118, 33], "600 K": [578, 380, 192, 67], "900 K": [635, 438, 246, 99]}, "second": {"300 K": [487, 292, 117, 33], "600 K": [577, 380, 192, 67], "900 K": [635, 437, 245, 98]}, "third": {"300 K": [488, 291, 118, 33], "600 K": [577, 380, 192, 67], "900 K": [635, 437, 246, 97]}}, "conductivity_over_relaxation_time_1e18_per_ohm_m_s": {"300 K": [0.042, 0.41, 4.0, 29], "600 K": [0.039, 0.38, 3.7, 28], "900 K": [0.035, 0.35, 3.4, 27]}, "conductivity_over_relaxation_time_by_axis_1e18_per_ohm_m_s": {"best conducting": {"300 K": [0.042, 0.42, 4.0, 29], "600 K": [0.039, 0.39, 3.7, 29], "900 K": [0.035, 0.35, 3.4, 28]}, "second": {"300 K": [0.042, 0.42, 4.0, 29], "600 K": [0.039, 0.38, 3.7, 28], "900 K": [0.035, 0.35, 3.4, 27]}, "third": {"300 K": [0.041, 0.41, 3.9, 28], "600 K": [0.038, 0.38, 3.7, 28], "900 K": [0.035, 0.35, 3.4, 27]}}, "fermi_level_below_the_valence_band_top_eV": {"300 K": [-0.08, -0.02, 0.07, 0.32], "600 K": [-0.22, -0.1, 0.04, 0.31], "900 K": [-0.38, -0.2, -0.01, 0.29]}, "conductivity_mass_in_electron_masses": {"300 K": [0.68, 0.68, 0.7, 0.98], "600 K": [0.73, 0.73, 0.76, 1.0], "900 K": [0.8, 0.81, 0.83, 1.0]}, "seebeck_mass_in_electron_masses": {"300 K": [0.95, 0.95, 0.95, 1.1], "600 K": [0.96, 0.96, 0.97, 1.1], "900 K": [1.0, 1.0, 1.0, 1.2]}, "highest_power_factor_over_relaxation_time_1e10_W_per_m_K2_s": {"300 K": 5.6, "600 K": 15, "900 K": 27}, "doping_at_that_power_factor_per_cm3": {"300 K": 7e+19, "600 K": 2e+20, "900 K": 6e+20}, "seebeck_coefficient_at_that_power_factor_microvolt_per_K": {"300 K": 140, "600 K": 141, "900 K": 126}, "gap_of_these_bands_eV": 2.94}, "structure": {"cell": {"a": 7.151, "b": 12.388, "c": 7.148, "beta": 109.49}, "sites": [["Ca", "2a", 0, 0, 0], ["Ca", "4g", 0, 0.3319, 0], ["Ca", "4h", 0, 0.1663, 0.5], ["Mg", "2d", 0, 0.5, 0.5], ["Se", "4i", 0.2591, 0, 0.7428], ["Se", "8j", 0.2426, 0.3386, 0.7437]], "relaxed_in": "r²SCAN+rVV10", "starting_structure": "a calculated one from the Alexandria database"}, "ground_state": {"method": "r²SCAN+rVV10", "program": "dft", "energy_above_hull_meV_per_atom": 19, "magnetic_order": "none"}, "notes_on_the_results": {"notes": ["The bands are r²SCAN's, corrected by a fit to HSE06's own levels at 38 k-points. Near the edges the fit misses a point that is left out of it by about 3 meV, on average.", "The bands have a gap of 2.94 eV, against a gap of 2.47 eV in r²SCAN with spin–orbit coupling.", "Within 0.3 eV of their top, the valence bands have maxima at Γ (one valley, shared by 2 bands)."]}, "run_times": {"this_property": ["r²SCAN single point, 2 runs (12 atoms): 14 s (36 k-points) and 27 s (135 k-points) on 4 vCPUs (AMD EPYC).", "r²SCAN single point with band energies (12 atoms, 36 k-points, bands at 79 k-points): 9 s on 16 vCPUs (AMD EPYC).", "r²SCAN single point with band energies, 2 runs (12 atoms, 36 k-points): 18 s (bands at 8 k-points) and 19 s (bands at 33 k-points) on 4 vCPUs.", "r²SCAN+SOC single point with band energies, 7 runs (12 atoms, 36 k-points): from 12 s (bands at 8 k-points) to 53 s (bands at 98 k-points) on 16 vCPUs, summing to 4.4 min.", "Gaussian-process model of a hybrid's correction to the bands, 3 runs: 1 to 2 s each on 4 vCPUs (AMD EPYC), summing to 4 s.", "HSE06+SOC single point with band energies, 3 runs (12 atoms, 18 k-points, light settings): from 48 s to 80 s (both of those: bands at 9 k-points) on 32 vCPUs, summing to 3.3 min.", "BoltzTraP2, band interpolation and Boltzmann transport (12 atoms, 9 bands, 424 irreducible k-points): 6 s on 4 vCPUs (AMD EPYC).", "BoltzTraP2, band interpolation and search for valleys (12 atoms, 9 bands, 424 irreducible k-points): 4 s on 4 vCPUs (AMD EPYC).", "Together these used 3.1 vCPU-hours."]}}